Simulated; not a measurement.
{"formula": "Sr3ZnGe2O8", "space_group": "P-3m1", "property": "elastic stiffness", "method": {"name": "r²SCAN, from the stresses under strains of about 1% with the atoms relaxed, at 0 K", "program": "dft", "known_error": "In our tests of r²SCAN on semiconductors and insulators without moments, the bulk modulus was typically 6% from the measured one (167 crystals), and the shear modulus 4%, mostly too high (57)."}, "notes": ["The constants are the independent ones, in Voigt's notation, with x along a and y in the plane of a and b.", "The first three moduli are a polycrystal's, as Hill's means of Reuss's and Voigt's bounds, and they give the sound speeds and the Debye temperature. The hydrostatic bulk modulus is a single crystal's, in the limit of zero pressure. The minimum conductivity is Cahill's estimate of what vibrations alone would carry in the same solid fully disordered, at high temperature, and isn't the crystal's.", "An elastically stable crystal can still have unstable vibrations.", "The remaining notes are on the crystal's structure and ground state.", "The gap in r²SCAN is typically 20 to 30% too narrow, by our tests."], "values": {"bulk_modulus_GPa": 103, "shear_modulus_GPa": 42.6, "young_modulus_GPa": 112, "poisson_ratio": 0.32, "elastically_stable": true, "elastic_constants_GPa": {"C11": 157, "C12": 80.9, "C13": 48.2, "C33": 263, "C44": 30.4, "C14": 0.5}, "density_g_per_cm3": 5.25, "hydrostatic_bulk_modulus_GPa": 101, "bulk_modulus_bounds_GPa": [101, 104], "shear_modulus_bounds_GPa": [38.7, 46.5], "universal_anisotropy_index": 1.0, "bulk_over_shear_modulus": 2.41, "young_moduli_along_x_y_z_GPa": [113, 113, 243], "linear_compressibilities_along_x_y_z_per_TPa": [3.7, 3.7, 2.45], "longitudinal_sound_speed_km_per_s": 5.51, "transverse_sound_speed_km_per_s": 2.85, "mean_sound_speed_km_per_s": 3.19, "debye_temperature_K": 398, "minimum_lattice_thermal_conductivity_W_per_m_K": 1.1}, "structure": {"cell": {"a": 5.578, "c": 7.065}, "sites": [["Sr", "1a", 0, 0, 0], ["Sr", "2d", "1/3", "2/3", 0.3554], ["Zn", "1b", 0, 0, 0.5], ["Ge", "2d", "1/3", "2/3", 0.7893], ["O", "2d", "1/3", "2/3", 0.0308], ["O", "6i", 0.1674, 0.8326, 0.6858]], "relaxed_in": "r²SCAN", "starting_structure": "a calculated one from the Alexandria database"}, "ground_state": {"method": "r²SCAN", "program": "dft", "energy_above_hull_meV_per_atom": 59, "magnetic_order": "none"}, "run_times": {"this_property": ["r²SCAN relaxation in a fixed cell for the elastic constants, 4 runs (14 atoms, 108 k-points): from 9 s to 31 s (both of those: 7 steps) on 16 vCPUs, summing to 68 s.", "r²SCAN relaxation in a fixed cell for the elastic constants (14 atoms, 108 k-points, 2 steps): 15 s on 4 vCPUs (AMD EPYC).", "Together these used 19 vCPU-minutes."]}}